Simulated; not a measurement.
{"formula": "LaGe", "space_group": "Cmcm", "property": "magnetic ground state among collinear orders", "method": {"name": "r²SCAN", "program": "dft", "known_error": "On metals with no moment on V to Ni or in an f shell in our tests, it told rightly whether a magnet has a net moment or is an antiferromagnet in 4 of 7, gave moments to 7 of 18 that have no magnetic order, and made weak magnets' moments several times too large. Its competing phases and elements may have used any of our builds. Put on one zero, their energies agreed within 0.13 meV per atom in nine of ten, but about one magnetic run in fifty ended in another state."}, "notes": ["The moments are spins alone, and a site's is that within a sphere whose radius is about 0.4 of its atom's shortest bond.", "A crystal with this formula and space group has been made, but this one began from another, predicted structure, and needn't have the same arrangement of atoms."], "caution": "Some of these results are doubtful; see the notes after them.", "structure": {"cell": {"a": 4.578, "b": 11.439, "c": 4.13}, "sites": [["La", "4c", 0, 0.1404, 0.25], ["Ge", "4c", 0, 0.4254, 0.25]], "relaxed_in": "r²SCAN", "starting_structure": "a calculated one from the Alexandria database"}, "values": {"magnetic_order": "antiferromagnetic", "kind_of_order_is_decided_in_this_method": true, "net_moment_μB_per_formula_unit": 0.0, "site_moments_μB": {"La": [0.14, -0.14]}, "list_of_orders": [{"order": "the ground state's order", "energy_meV_per_magnetic_atom": -14.6}, {"order": "parallel spins", "energy_meV_per_magnetic_atom": 0}, {"order": "no moments", "energy_meV_per_magnetic_atom": 5.7}]}, "ground_state": {"method": "r²SCAN", "program": "dft", "energy_above_hull_meV_per_atom": 11}, "notes_on_the_results": {"notes": ["By their coarse meshes of k-points, the list's energies can be several meV off.", "The crystal lies 11 meV per atom above another structure of this formula, a measured one (COD 7222537) in space group Cmcm too but with its atoms arranged differently.", "Spins are opposed in all of the La–La pairs at 3.82 Å and in none at 3.97 Å. The spins form alternating (120) layers, 1.8 Å apart. Only some starts reach its moments, and DFT often gives such a metal moments that the real one lacks, so this one's may not be real.", "This is the lowest state found from seven collinear starts. The list's distances and energies, per La, are from rougher runs with fewer k-points, on the structure relaxed from parallel spins. With the two compared states relaxed and with the full k-points, this state lies 10.8 meV per La below parallel spins."]}}